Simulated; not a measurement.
{"formula": "Y5Zn2Te2", "space_group": "Cmcm", "property": "electric field gradients and quadrupole couplings", "method": {"name": "r²SCAN+rVV10", "program": "dft", "known_error": "In our tests on 74 crystals, none a known magnet or with a U, 83 quadrupole couplings lay typically 10% from the measured ones, but small ones can be far off, and in four salts with nearly degenerate d orbitals Fe's Mössbauer splittings were mostly 1.6 to 3 times too large."}, "notes": ["The gradients are for atoms at rest. Vzz is the tensor's principal value of largest size. A coupling is the size of eQVzz/h, for the isotope's tabulated quadrupole moment Q (Stone, IAEA, INDC(NDS)-0833, 2021). A site's number counts its element's sites in the structure's order.", "Spin–orbit coupling is left out, which can move the gradients at and beside Te. In our tests it moved some heavy elements' by next to nothing, and Bi's in Bi₂Se₃ by over half.", "The remaining notes are on the crystal's structure and ground state.", "r²SCAN+rVV10 can give a metal moments that are too large, or that the real one lacks, and can choose the wrong order."], "caution": "Some of these results are doubtful; see the notes after them.", "values": {"sites": {"Y1": {"Vzz_1e21_V_per_m2": -9.9, "asymmetry": 0.63}, "Y2": {"Vzz_1e21_V_per_m2": 3.28, "asymmetry": 0.4}, "Y3": {"Vzz_1e21_V_per_m2": 5.43, "asymmetry": 0.41}, "Zn1": {"Vzz_1e21_V_per_m2": 3.84, "asymmetry": 0.37, "Vzz_axis": "along a", "isotope": "67Zn", "quadrupole_coupling_size_MHz": 11.3, "highest_NQR_line_MHz": 3.31}, "Zn2": {"Vzz_1e21_V_per_m2": 4.22, "asymmetry": 0.19, "Vzz_axis": "along a", "isotope": "67Zn", "quadrupole_coupling_size_MHz": 12.5, "highest_NQR_line_MHz": 3.71}, "Te": {"Vzz_1e21_V_per_m2": 4.08, "asymmetry": 0.01}}}, "structure": {"cell": {"a": 4.017, "b": 15.425, "c": 15.011}, "sites": [["Y", "4c", 0, 0.1044, 0.25], ["Y", "8f", 0, 0.2475, 0.6171], ["Y", "8f", 0, 0.4614, 0.1125], ["Zn", "4c", 0, 0.3069, 0.25], ["Zn", "4c", 0, 0.9115, 0.25], ["Te", "8f", 0, 0.1133, 0.0396]], "relaxed_in": "r²SCAN+rVV10", "starting_structure": "a guess, made by putting other elements into another crystal's structure, and relaxing or resizing it with learned potentials"}, "ground_state": {"method": "r²SCAN+rVV10", "program": "dft", "energy_above_hull_meV_per_atom": 0, "magnetic_order": "ferrimagnetic"}, "notes_on_the_results": {"notes": ["At Y1, Y2, Y3 and Te, a coarser mesh of k-points may change the gradient by up to a quarter, or by 0.04 × 10²¹ V/m² where it is small.", "The gradients are those of the magnetic state, whose order, uneven filling of the orbitals or slight distortion can give a site a gradient or an asymmetry that the structure's symmetry forbids. Where it makes a site's atoms differ, the largest is given. Vzz runs from +3.18 to +3.28 at Y2, from +4.71 to +5.43 at Y3 and from +3.87 to +4.08 at Te. An NQR line leaves out the hyperfine field of that order, which would split it.", "The remaining notes are on the crystal's structure and ground state.", "Learned potentials relaxed some other structures of this formula and put them higher, and DFT didn't calculate them, so one may still be lower.", "In its magnetic order, a distortion shifts atoms by up to 0.01 Å, which is averaged out in the structure that is given."]}, "run_times": {"this_property": ["r²SCAN+rVV10 single point with electric field gradients (18 atoms, 540 k-points, spin-polarised): 33 min on 32 vCPUs (Intel Xeon).", "r²SCAN+rVV10 single point with electric field gradients (18 atoms, 192 k-points, spin-polarised): 3.1 min on 16 vCPUs (Intel Xeon).", "Together these used 18 vCPU-hours."]}}